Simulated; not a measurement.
{"formula": "Ti1.167Nb3.833Te4", "space_group": "I4/m", "property": "random alloy", "of": {"alloy": "(Ti1-xNbx)5Te4", "x": 0.767}, "method": {"name": "r²SCAN on a special quasirandom cell of 54 atoms, at 0 K and without the entropy of mixing", "program": "The DFT code, and icet 4.0 for the arrangement", "known_error": "We have no test on such alloys, and in our tests on eight alloys of two metals, the mixing energy missed the measured or fitted one by 17 meV per atom on average, and by 48 in Cu–Au."}, "notes": ["In our tests on metals, r²SCAN made strong magnets' moments 14% too large on average, and gave moments to many that have no magnetic order, which can also shift a mixing energy.", "Without a U, r²SCAN's gap in a compound with moments on an open d shell can be several times too narrow, or missing.", "The distances are means over each shared site's 9 or 12 nearest atoms.", "Ti is spread evenly over 2 kinds of site, though real atoms may prefer one.", "The formation energy is relative to bcc Nb, ω-Ti (lower in r²SCAN than its usual form) and trigonal Te."], "structure": {"cell": {"a": 10.287, "c": 3.885}, "sites": [[{"Ti": 0.233, "Nb": 0.767}, "2a", 0, 0, 0], [{"Ti": 0.233, "Nb": 0.767}, "8h", 0.3228, 0.3901, 0], ["Te", "8h", 0.0653, 0.2808, 0]], "relaxed_in": "r²SCAN", "starting_structure": "one between the relaxed Ti5Te4 and Nb5Te4, both begun in the structure of Ti5Te4, which is a measured one from the Crystallography Open Database"}, "values": {"mixing_energy_meV_per_atom": -10.4, "interaction_parameter_eV_per_shared_site": -0.105, "formation_energy_eV_per_atom": -0.548, "net_spin_moment_μB_per_atom": null, "mean_sizes_of_spin_moments_in_atomic_spheres_μB": {"Ti": 0.24}, "density_g_per_cm3": 7.45, "volume_Å3_per_atom": 22.84, "volume_above_vegards_law_percent": -3.7, "mean_nearest_neighbour_distances_Å": {"Ti–Ti": 3.13, "Ti–Nb": 2.96, "Ti–Te": 2.85, "Nb–Nb": 2.93, "Nb–Te": 2.9}}, "ground_state": {"method": "r²SCAN", "program": "dft", "energy_above_hull_meV_per_atom": 10}, "notes_on_the_results": {"notes": ["Among measured and predicted phases the hull is of Nb5Te4 (I4/m) and Ti4NbTe4 (I4/m), and lies 20 meV per atom below the end members in this structure, from which the mixing energy is taken.", "The mixing energy takes the end members on the cell's own k-points, and would be −10.4 meV per atom with them on their usual meshes. In our tests on small cells of metals, the k-points left errors of up to 4 meV per atom in the mixing energy.", "The cell's spins were started in the antiferromagnetic order that was found for Ti5Te4. No other start was tried, so a lower state may exist, and a real alloy's spins may be disordered. The mixing energy is taken from each end member's own lowest state, which for Nb5Te4 has no moments.", "The cell's net moment of 0.02 μB per atom doesn't count as a value, since it depends on how this one arrangement shares the atoms between the two directions of spin.", "The structure is the supercell's average, in Ti5Te4's symmetry, and the atoms lie up to 0.31 Å from its sites. A learned potential took the relaxation's first steps, and DFT finished it."]}, "run_times": {"this_property": ["r²SCAN single point, 13 runs (9 atoms): from 6 s (192 k-points, light settings) to 36 s (160 k-points, spin-polarised, light settings) on 4 vCPUs (AMD EPYC), summing to 3.6 min.", "r²SCAN single point, 12 runs: from 7 s (9 atoms, 648 k-points) to 93 s (18 atoms, 324 k-points, spin-polarised) on 16 vCPUs (AMD EPYC), summing to 5.0 min.", "r²SCAN relaxation, 4 runs: from 7 s (9 atoms, 192 k-points, 5 steps) to 71 s (18 atoms, 96 k-points, spin-polarised, 8 steps) on 16 vCPUs (AMD EPYC), summing to 2.0 min.", "r²SCAN single point (18 atoms, 80 k-points, spin-polarised, light settings): 36 s on 16 vCPUs (AMD EPYC).", "r²SCAN single point with band energies (18 atoms, 324 k-points, bands at 292 k-points, spin-polarised): 1.9 min on 16 vCPUs (AMD EPYC).", "r²SCAN single point with density of states (18 atoms, 48 k-points, 384-point k-mesh for the density of states, spin-polarised): 43 s on 16 vCPUs (AMD EPYC).", "r²SCAN+SOC single point with density of states (18 atoms, 48 k-points, 384-point k-mesh for the density of states): 13 min on 16 vCPUs (AMD EPYC).", "The learned potential PET-MAD, first guess at the structure, which DFT may not use (9 atoms): 13 s on 4 vCPUs (AMD EPYC).", "r²SCAN single point, 15 runs (9 atoms): from 8 s (160 k-points, light settings) to 49 s (480 k-points) on 4 vCPUs (AMD EPYC), summing to 4.2 min.", "r²SCAN single point, 12 runs: from 8 s (9 atoms, 648 k-points) to 7.1 min (54 atoms, 80 k-points, spin-polarised) on 16 vCPUs (AMD EPYC), summing to 11 min.", "r²SCAN relaxation, 4 runs: from 8 s (9 atoms, 180 k-points, 3 steps) to 14 min (54 atoms, 36 k-points, spin-polarised, 7 steps) on 16 vCPUs (AMD EPYC), summing to 27 min.", "r²SCAN relaxation (9 atoms, 81 k-points, 8 steps): 15 s on 4 vCPUs (AMD EPYC).", "r²SCAN single point with band energies (9 atoms, 192 k-points, bands at 166 k-points): 11 s on 16 vCPUs (AMD EPYC).", "The learned potential PET-OMat, relaxations of the shaken end members, with the choice of their supercell (54 atoms): 32 s on 4 vCPUs (AMD EPYC).", "icet and the learned potential PET-OMat, search for a special quasirandom structure, and its relaxation to start DFT from (54 atoms): 42 s on 4 vCPUs (AMD EPYC).", "r²SCAN relaxation, unconverged, 2 runs (54 atoms, 36 k-points, spin-polarised, 6 steps): 25 to 28 min each on 16 vCPUs (AMD EPYC).", "Together these used 31 vCPU-hours.", "Of these, the runs added for a random alloy's supercell (methods run: r²SCAN, a learned potential) used 28 vCPU-hours.", "A calculation may also rest on runs that weren't added for it.", "Its runs, timed or not, include those on its pure end members."]}}